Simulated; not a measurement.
{"formula": "Nb4FeC2", "space_group": "Cmcm", "property": "magnetic ordering temperature, exchange couplings and magnons", "method": {"name": "r²SCAN linear response, with a classical Monte Carlo", "program": "The DFT code and UppASD 6.0.2"}, "notes": ["The spins are turned slightly, with all the electrons free to relax, and the energy is mapped on E = −Σ J e·e over pairs of unit vectors, so a positive J favours parallel spins.", "The Curie–Weiss temperature is much rougher than an ordering temperature, and can have the wrong sign where couplings compete.", "A coupling's neighbours are the number of such pairs that an atom of its first site has, on average.", "An element's sites are numbered as they come in the structure.", "The remaining notes are on the crystal's structure and ground state.", "r²SCAN puts the magnetic metals Cr, Fe and Co too low in energy beside many of their compounds, so one that has been made can seem unstable, most of all where that element is among its competing phases.", "r²SCAN can give a metal moments that are too large, or that the real one lacks, and can choose the wrong order."], "caution": "Some of these results are doubtful; see the notes after them.", "values": {"curie_temperature_K": 298, "mean_field_temperature_K": 419, "curie_weiss_temperature_K": 419, "model_keeps_the_order": true, "magnon_bandwidth_meV": 245, "mean_spins_with_what_they_induce_μB": {"Fe": 1.71}, "chief_couplings": [{"pair": "Fe–Fe", "distance_Å": 3.19, "neighbours": 2, "J_meV": 6.0}, {"pair": "Fe–Fe", "distance_Å": 5.54, "neighbours": 4, "J_meV": -1.6}, {"pair": "Fe–Fe", "distance_Å": 6.06, "neighbours": 2, "J_meV": 32.8}, {"pair": "Fe–Fe", "distance_Å": 6.38, "neighbours": 2, "J_meV": 9.9}, {"pair": "Fe–Fe", "distance_Å": 7.14, "neighbours": 4, "J_meV": 1.4}, {"pair": "Fe–Fe", "distance_Å": 7.95, "neighbours": 4, "J_meV": 3.8}, {"pair": "Fe–Fe", "distance_Å": 9.57, "neighbours": 2, "J_meV": -4.3}, {"pair": "Fe–Fe", "distance_Å": 9.57, "neighbours": 4, "J_meV": -0.1}]}, "structure": {"cell": {"a": 3.189, "b": 10.608, "c": 11.208}, "sites": [["Nb", "4a", 0, 0, 0], ["Nb", "4c", 0, 0.4282, 0.25], ["Nb", "8f", 0, 0.2681, 0.6094], ["Fe", "4c", 0, 0.1093, 0.25], ["C", "8f", 0, 0.3649, 0.0624]], "relaxed_in": "r²SCAN", "starting_structure": "a calculated one from the Alexandria database"}, "ground_state": {"method": "r²SCAN", "program": "dft", "energy_above_hull_meV_per_atom": 74, "magnetic_order": "ferromagnetic"}, "notes_on_the_results": {"notes": ["In this calculation it is a metal. The moment on Nb2 (0.18 μB) counts as induced, and not as a spin. Induced moments are by Hirshfeld's partitioning.", "All of one atom's couplings add up to: Fe +108 meV. The model fades them out between 12 and 24 Å, and each sum is of the faded ones, though the chief couplings are given whole.", "In the model this order is stable against every small turn, so no spiral, canting or other order lies lower.", "The magnons are from linear spin-wave theory without anisotropy, and the stiffness D of ħω = Dq² is 743 meV Å², the geometric mean of three principal values that run from 440 to 1600. That is an exchange stiffness A of 5.4 pJ/m. But the long waves depend too much on distant couplings for that to be given as a value. The higher magnons would be broadened by the electrons' spin flips.", "The response is on a k-mesh of 735 points, with a smearing of 0.1 eV.", "A metal's distant couplings converge slowly. In our test on 142 metals of up to 16 atoms, by the force theorem, a k-mesh 1.5 times as fine, with the couplings faded out by 36 Å, changed the mean-field temperature by a median 1%. It changed those stiffnesses and magnon speeds that we would give as values by a median 3%, and one in ten by over 14%, and it reversed the order's stability against small turns in 9 of the metals."]}, "run_times": {"this_property": ["r²SCAN single point (14 atoms, 80 k-points, spin-polarised, light settings): 21 s on 4 vCPUs (Intel Xeon).", "r²SCAN single point with exchange couplings (14 atoms, 735 k-points, spin-polarised): 6.5 min on 16 vCPUs (Intel Xeon).", "UppASD, classical Heisenberg Monte Carlo temperature scan with the model's ground state and spin waves (2 spins and 592 couplings per cell, supercells of some thousands of spins): 4.8 min on 2 vCPUs (AMD EPYC).", "Together these used 1.9 vCPU-hours."]}}